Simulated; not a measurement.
{"formula": "In2Ga6Sn", "space_group": "P-3m1", "property": "orbital make-up of the electronic states", "method": {"name": "r²SCAN, with Löwdin's projections of the states", "program": "our DFT code", "known_error": "In our tests on 61 crystals, our DFT code and VASP agreed within 0.05 eV on a centre and 1 point on a share nine times in ten, but another choice of orbitals often changes a share by 10 to 60% of itself, and typically moves a centre by 0.1 eV, or by 0.3 for an early metal's d and 0.7 for a metal's p."}, "notes": ["Our DFT code projects the states on free atoms' orbitals, made orthogonal by Löwdin's method, and our own script averages over energy, so counts and shares are approximate.", "A shell's centre is the mean energy of the middle 80% of its filled states, over all its element's atoms, and its marks are the means around their 10% and 90% points. Its count includes its share of the bonds, so a formally empty shell has one too.", "Energies are from the Fermi level, and states are counted down to −17 eV. A shell may have gaps between its marks, so its centre is a mean and needn't be a level. Weight in a distant band can pull a mark far out, and the centre too.", "Densities of states are of both spins, and are converged to about 5%, except beside narrow peaks and in dips. Those at the Fermi level are averaged over about 0.1 eV, so beside a steep edge they take in its tail.", "The rest of the states lies in shells that aren't named, such as most elements' outer s, or in no orbital, as between the atoms.", "These states are calculated without spin–orbit coupling, which would split In 5p and Sn 5p.", "The remaining notes are on the crystal's structure and ground state.", "r²SCAN puts grey tin, the reference for Sn, about 0.1 eV per atom too far below white tin, the metal (against the real difference in Mehl et al., arXiv:2010.07168). So a metal's formation energy can be about 0.1 eV too high for each Sn atom, as our fit to measured intermetallics also finds, with a wide scatter. That changes its energy above the hull only where elemental Sn is a competing phase."], "structure": {"cell": {"a": 6.097, "c": 6.012}, "sites": [["In", "2d", "1/3", "2/3", 0.1386], ["Ga", "6i", 0.1856, 0.8144, 0.6529], ["Sn", "1a", 0, 0, 0]], "relaxed_in": "r²SCAN", "starting_structure": "a calculated one from the Alexandria database"}, "values": {"filled_shells": {"In 5s": {"electrons_per_atom": 1.4, "centre_eV": -3.8, "lower_mark_eV": -7.4, "upper_mark_eV": -0.9}, "In 5p": {"electrons_per_atom": 1.3, "centre_eV": -4.03, "lower_mark_eV": -9.5, "upper_mark_eV": -0.6}, "Ga 4s": {"electrons_per_atom": 1.2, "centre_eV": -5.66, "lower_mark_eV": -9.9, "upper_mark_eV": -1.5}, "Ga 4p": {"electrons_per_atom": 1.9, "centre_eV": -3.95, "lower_mark_eV": -8.8, "upper_mark_eV": -0.6}, "Sn 5s": {"electrons_per_atom": 1.3, "centre_eV": -6.91, "lower_mark_eV": -10.2, "upper_mark_eV": -2.2}, "Sn 5p": {"electrons_per_atom": 2.4, "centre_eV": -3.37, "lower_mark_eV": -7.8, "upper_mark_eV": -0.7}}, "states_at_the_fermi_level_per_eV_per_atom": 0.35, "mean_states_per_eV_per_atom_in_ranges_from_the_fermi_level": {"−1.5 to 0 eV": 0.42, "−0.3 to 0 eV": 0.36, "0 to 0.3 eV": 0.34, "0 to 1.5 eV": 0.4}, "shares_at_the_fermi_level_percent": {"Ga 4p": 52, "Ga 4s": 15, "In 5p": 12, "Sn 5p": 9, "In 5s": 8, "Sn 5s": 2, "the rest": 2}, "states_at_the_fermi_level_per_eV_per_atom_of_its_element": {"In 5s": 0.12, "In 5p": 0.19, "Ga 4s": 0.08, "Ga 4p": 0.27, "Sn 5s": 0.05, "Sn 5p": 0.28}}, "ground_state": {"method": "r²SCAN", "program": "our DFT code", "energy_above_hull_meV_per_atom": 110, "magnetic_order": "none"}, "notes_on_the_results": {"notes": ["Within 1.5 eV of the Fermi level the density of states, per eV and atom and averaged over about 0.1 eV, is highest (0.49) at +1.05 eV. Within 1.5 eV of the Fermi level it is lowest (0.34) at +0.05 eV."]}, "run_times": {"this_property": ["Our DFT code, r²SCAN single point with density of states (9 atoms, 294 k-points, 1,859-point k-mesh for the density of states): 20 s on 16 vCPUs (AMD EPYC)."]}}